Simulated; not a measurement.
{"formula": "Th3Al2", "space_group": "P4/mbm", "property": "orbital make-up of the electronic states", "method": {"name": "r²SCAN, with Löwdin's projections of the states", "program": "our DFT code", "known_error": "In our tests on 61 crystals, our DFT code and VASP agreed within 0.05 eV on a centre and 1 point on a share nine times in ten, but another choice of orbitals often changes a share by 10 to 60% of itself, and typically moves a centre by 0.1 eV, or by 0.3 for an early metal's d and 0.7 for a metal's p."}, "notes": ["Our DFT code projects the states on free atoms' orbitals, made orthogonal by Löwdin's method, and our own script averages over energy, so counts and shares are approximate.", "A shell's centre is the mean energy of the middle 80% of its filled states, over all its element's atoms, and its marks are the means around their 10% and 90% points. Its count includes its share of the bonds, so a formally empty shell has one too.", "Energies are from the Fermi level, and states are counted down to −12 eV, or −17 for Th 6d and Al 3p. A shell may have gaps between its marks, so its centre is a mean and needn't be a level. Weight in a distant band can pull a mark far out, and the centre too.", "Densities of states are of both spins, and are converged to about 5%, except beside narrow peaks and in dips. Those at the Fermi level are averaged over about 0.1 eV, so beside a steep edge they take in its tail.", "The rest of the states lies in shells that aren't named, such as most elements' outer s, or in no orbital, as between the atoms. Most metals' empty p shells aren't projected on, so their neighbours' counts and shares take in part of that weight.", "The d shell of Th is wide enough to take in part of the neighbours' states, so its weight in the filled states and at the Fermi level can be too high.", "The f shell of Th is empty in the free atom, so its count is mixed in from other states, and its weight in the filled states and at the Fermi level depends much on the projection.", "These states are calculated without spin–orbit coupling, which would split Th 5f and Th 6d.", "The remaining notes are on the crystal's structure and ground state.", "A real form can lie above another if it is made at high pressure or temperature. DFT can also misrank two forms, as r²SCAN puts rutile above anatase, and hcp Co above bcc."], "caution": "The crystal's structure or ground state is in some doubt; see the notes after the results.", "values": {"filled_shells": {"Th 6d": {"electrons_per_atom": 3.0, "centre_eV": -1.45, "lower_mark_eV": -4.1, "upper_mark_eV": -0.3}, "Th 5f": {"electrons_per_atom": 0.4, "centre_eV": -0.85, "lower_mark_eV": -2.7, "upper_mark_eV": -0.1}, "Al 3p": {"electrons_per_atom": 1.9, "centre_eV": -1.72, "lower_mark_eV": -4.2, "upper_mark_eV": -0.3}}, "states_at_the_fermi_level_per_eV_per_atom": 1.26, "mean_states_per_eV_per_atom_in_ranges_from_the_fermi_level": {"−1.5 to 0 eV": 1.14, "−0.3 to 0 eV": 1.18, "0 to 0.3 eV": 0.9, "0 to 1.5 eV": 1.0}, "shares_at_the_fermi_level_percent": {"Th 6d": 57, "Al 3p": 18, "Th 5f": 17, "the rest": 9}, "states_at_the_fermi_level_per_eV_per_atom_of_its_element": {"Th 6d": 1.2, "Th 5f": 0.35, "Al 3p": 0.55}}, "structure": {"cell": {"a": 8.6, "c": 3.721}, "sites": [["Th", "2a", 0, 0, 0], ["Th", "4h", 0.1819, 0.6819, 0.5], ["Al", "4g", 0.3879, 0.8879, 0]], "relaxed_in": "r²SCAN", "starting_structure": "a calculated one from the Materials Project"}, "ground_state": {"method": "r²SCAN", "program": "our DFT code", "energy_above_hull_meV_per_atom": 54, "magnetic_order": "none"}, "notes_on_the_results": {"notes": ["Within 1.5 eV of the Fermi level the density of states, per eV and atom and averaged over about 0.1 eV, is highest (1.57) at −0.70 eV. It stays above half of that from −1.73 to +0.18 eV, which reaches beyond those 1.5 eV. Within 1.5 eV of the Fermi level it is lowest (0.69) at +0.30 eV.", "The remaining notes are on the crystal's structure and ground state.", "Another structure of this formula, one built by analogy with a form of Zr₃Al₂, in space group P4_2/mnm, lies 18 meV per atom below the crystal."]}, "run_times": {"this_property": ["Our DFT code, r²SCAN single point with density of states (10 atoms, 160 k-points, 1,152-point k-mesh for the density of states): 21 s on 16 vCPUs (AMD EPYC)."]}}